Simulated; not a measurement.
{"formula": "Ni3Ga", "space_group": "P6_3/mmc", "property": "magnetic moments under pressure", "method": {"name": "r²SCAN, from cells of slightly less and more volume with the shape and atoms relaxed, at 0 K", "program": "dft", "known_error": "In our tests of r²SCAN on three strongly magnetic metals, the net moment's fall with pressure was within 12% of the measured one in two of them, but three times too small in YFe₂, and in 29 crystals whose d ln m/d ln V was 1 or more, another meta-GGA found no magnetic order in half, and typically differed by a factor of two in the rest."}, "caution": "The crystal's structure or ground state is in some doubt; see the notes after the results.", "values": {"log_moment_slope_with_log_volume": 1.99, "hydrostatic_bulk_modulus_GPa": 200}, "structure": {"cell": {"a": 5.038, "c": 4.038}, "sites": [["Ni", "6h", 0.8358, 0.6716, 0.25], ["Ga", "2c", "1/3", "2/3", 0.25]], "relaxed_in": "r²SCAN", "starting_structure": "a calculated one from the Open Quantum Materials Database"}, "ground_state": {"method": "r²SCAN", "program": "dft", "energy_above_hull_meV_per_atom": 14, "magnetic_order": "antiferromagnetic", "kind_of_order_is_decided_in_this_method": false}, "notes_on_the_results": {"notes": ["With 2% less and more volume (steps of 0.02 in ln V), and the shape and atoms relaxed, in the same magnetic order, the pressure changes by +4.20 and −3.81 GPa, which is a bulk modulus of 200 GPa. Each 1% of volume changes a by 0.34% and c by 0.31%.", "The integral of the spin density's size, which is 0.33 μB per atom, changes by −3.94% when squeezed and by +4.01% when stretched, so d ln m/d ln V is 1.99.", "The remaining notes are on the crystal's structure and ground state.", "The crystal lies 14 meV per atom above another structure of this formula, one from the Materials Project in space group Pm-3m.", "The magnetic order is undecided, since the lowest states are too close to rank with confidence. DFT often gives a metal weak moments that the real one lacks, so this one's may not be real.", "In its magnetic order, a distortion strains the crystal by up to 0.3%, which is averaged out in the structure that is given."]}, "run_times": {"this_property": ["r²SCAN relaxation in a fixed cell, 8 runs (16 atoms, 504 k-points, spin-polarised): from 30 s (2 steps) to 81 s (3 steps) on 16 vCPUs (Intel Xeon), summing to 6.5 min."]}}